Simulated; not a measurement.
{"formula": "AgAuIn", "space_group": "I4mm", "property": "plasma frequency and Fermi velocity", "method": {"name": "r²SCAN", "program": "The DFT code and BoltzTraP2 26.3.1", "known_error": "In our tests on 28 metals, its plasma frequencies missed the measured ones by 13% in the median and were mostly too high, most of all in the magnets Fe and FeSn, at 1.7 and 2.6 times the measured."}, "notes": ["BoltzTraP2 interpolated the bands from 330 irreducible k-points. The sums over the Fermi surface are at 300 K, without spin–orbit coupling. The plasma frequency is Drude's, unscreened. All electrons are taken to have one mean free path λ, which isn't calculated. Correlations that make electrons heavier are left out."], "values": {"plasma_frequency_eV": 8.11, "rms_fermi_velocity_1e5_m_per_s": 13.0, "resistivity_times_mean_free_path_1e-16_ohm_m2": 10.0, "lowest_plasma_frequency_eV": 7.8, "highest_plasma_frequency_eV": 8.27, "resistivity_times_mean_free_path_along_best_axis_1e-16_ohm_m2": 9.59, "resistivity_times_mean_free_path_along_worst_axis_1e-16_ohm_m2": 11.1}, "structure": {"cell": {"a": 3.65, "c": 8.675}, "sites": [["Ag", "2a", 0, 0, 0], ["Au", "2a", 0, 0, 0.3364], ["In", "2a", 0, 0, 0.6699]], "relaxed_in": "r²SCAN", "starting_structure": "a calculated one from the Alexandria database"}, "ground_state": {"method": "r²SCAN", "program": "dft", "energy_above_hull_meV_per_atom": 63, "magnetic_order": "none"}, "notes_on_the_results": {"notes": ["The plasma frequency is 8.27 eV in the ab plane and 7.80 along c, with a root mean square of 8.11. On their own k-mesh, these sums have 0.29 states per eV and atom at the Fermi level.", "The resistivity times λ is 9.59 × 10⁻¹⁶ Ω m² in the ab plane and 11.1 along c, with a harmonic mean of 10.0."]}, "run_times": {"this_property": ["r²SCAN single point with band energies, 3 runs (3 atoms, 864 k-points): from 13 s (bands at 330 k-points) to 20 s (bands at 320 k-points) on 4 vCPUs, summing to 48 s.", "BoltzTraP2, band interpolation and Boltzmann transport, 2 runs (3 atoms, 3 bands): 6 s (153 irreducible k-points) and 8 s (330 irreducible k-points) on 4 vCPUs (AMD EPYC).", "Together these used 4.1 vCPU-minutes."]}}